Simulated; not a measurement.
{"formula": "Ba4AuZn2", "space_group": "Cmcm", "property": "magnetic ground state among collinear orders", "method": {"name": "r²SCAN", "program": "dft", "known_error": "On metals with no moment on V to Ni or in an f shell in our tests, it told rightly whether a magnet has a net moment or is an antiferromagnet in 4 of 7, gave moments to 7 of 18 that have no magnetic order, and made weak magnets' moments several times too large. Its competing phases and elements may have used any of our builds. Put on one zero, their energies agreed within 0.13 meV per atom in nine of ten, but about one magnetic run in fifty ended in another state."}, "notes": ["The moments are spins alone, and a site's is that within a sphere whose radius is about 0.4 of its atom's shortest bond.", "A label such as Ba2 counts that element's sites, in the structure's order.", "The values leave out spin–orbit coupling.", "r²SCAN can give a metal moments that are too large, or that the real one lacks, and can choose the wrong order."], "caution": "Some of these results are doubtful; see the notes after them.", "structure": {"cell": {"a": 4.462, "b": 12.471, "c": 21.6}, "sites": [["Ba", "4a", 0, 0, 0], ["Ba", "4c", 0, 0.4708, 0.25], ["Ba", "8f", 0, 0.266, 0.6369], ["Au", "4c", 0, 0.186, 0.25], ["Zn", "8f", 0, 0.2817, 0.0175]], "relaxed_in": "r²SCAN", "starting_structure": "a calculated one from the Alexandria database"}, "values": {"magnetic_order": "ferromagnetic", "kind_of_order_is_decided_in_this_method": false, "net_moment_μB_per_formula_unit": 0.2, "magnetisation_T": 0.008, "site_moments_μB": {"Ba2": 0.05, "Au": 0.03}, "spin_polarisation_at_fermi_level_percent": -3, "list_of_orders": [{"order": "parallel spins", "energy_meV_per_magnetic_atom": 0}, {"order": "no moments", "energy_meV_per_magnetic_atom": 52}]}, "ground_state": {"method": "r²SCAN", "program": "dft", "energy_above_hull_meV_per_atom": 54}, "notes_on_the_results": {"notes": ["By their coarse meshes of k-points, the list's energies can be several meV off.", "The polarisation is averaged over about 0.1 eV, and is negative since it favours the minority spin.", "The magnetic order is undecided, since no order with opposed spins was tried. The values are for parallel spins.", "This is the lowest state found from two collinear starts. The list's distances and energies, per Au, are from rougher runs with fewer k-points, on the structure relaxed from parallel spins. With the two compared states relaxed and with the full k-points, the best other state lies 48 meV per Au higher. Most of the moment lies outside the spheres of the atoms that count as magnetic, so these energies aren't couplings between those atoms' spins."]}}